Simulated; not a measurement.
{"material": "amorphous SiO₂/largely crystalline HfO₂ with an oxide layer of 75% La and 25% Sn", "family": "dipole layers between amorphous silica and largely crystalline hafnia", "design": {"dopant": "Sn", "codopant": "La", "share": 75}, "added_cations_1e14_per_cm2": {"La": 5.44, "Sn": 1.81}, "method": "Learned potentials made this structure. NEP89 quenched the two films, and PET-MAD relaxed them, and then, with every mass set to 25 u, melted the middle of the stack at 5000 K, held it at 3200 K for 4.5 ps, cooled it to 1400 K in 9 ps and then to 100 K, and relaxed it. r²SCAN at 500 eV (PAW, Γ point, dipole correction) then relaxed it for up to 12 steps, towards 0.12 eV/Å. Atoms tagged 0 stayed where the potentials put them, and those tagged 2 moved as one body. The undoped stacks' and crystalline oxides' values were calculated beforehand in the DFT code, with the same PAW files. A threshold shift is the vacuum step of a blank, which is the same stack with a layer of HfO₂, less this stack's.", "check_against_measurements": "This method missed its check: for six elements, differences between mean shifts were 0.32 V off, where 0.25 was allowed and predicting no change gives 0.44. That supports a large change's direction, and not its size. The other quantities are unchecked. No measured shift was compared for Sn.", "limits": "There is no silicon channel, gate metal or fixed charge, and the layer was put at the interface by hand. The potentials have no explicit long-range electrostatics. PET-MAD's energies favour large dipoles more than r²SCAN's do, so it probably exaggerates differences between layers. The slab's free faces can set its gap. The melt's height is fixed by an assumed volume for each oxide, which the added thickness mostly repeats.", "note": "This is one small glass. Its step scatters from glass to glass by 0.6 to 1.2 V, depending on the layer, so only the mean of many is a prediction. A state's shares are as the DFT code divides it among the atoms, and another division would give other shares.", "zero_of_the_shifts": "The blank only adds HfO₂ to HfO₂, which should shift nothing, yet its vacuum step lies 0.26 ± 0.05 V from that of the stack with no layer, for an unknown cause. So the zero of these shifts is unsure by about that much, and those from the blank were mostly more negative than the measured ones.", "threshold_shift_of_all_cells_V": {"mean": -0.511, "standard_error": 0.065, "cells": 123, "mean_from_the_stack_with_no_layer": -0.237}, "r2SCAN": {"vacuum_step_hafnia_less_silica_eV": -1.974, "slab_gap_eV": 3.134, "highest_filled_state_shares": {"O": 0.95, "Si": 0.03, "Hf": 0.0, "La": 0.03, "Sn": 0.0}, "lowest_empty_state_shares": {"O": 0.56, "Si": 0.02, "Hf": 0.15, "La": 0.03, "Sn": 0.24}, "threshold_shift_V": 0.078, "largest_force_left_eV_per_angstrom": 0.11, "dopants": {"La": {"effective_coordination_number": 4.79, "oxygen_bond_angstrom": 2.406, "share_of_its_oxygens_on_Si": 0.67, "share_of_its_oxygens_on_Hf": 0.29}, "Sn": {"effective_coordination_number": 4.94, "oxygen_bond_angstrom": 2.031, "share_of_its_oxygens_on_Si": 0.3, "share_of_its_oxygens_on_Hf": 0.6}}, "Si_O_Si_bridges": 38, "oxygens_on_one_Si": 20, "O_O_bonds": 0}, "structure_from_the_learned_potentials": {"cell_angstrom": [10.5, 10.5, 30.0], "elements": "O O O O Si Si O Si Si Si Si O O Si O O O O Si O O O Si O O O Si Si O Si Si Si Si O O O O Si O O O Si O Si O O O O Si O O O O O O Si Si O Si O O O O O Si O O O O Si O O Hf O O O O O O O O O O O O O O Hf O Hf O Hf O O Hf O O O O O Hf Hf O Hf O O O O O Hf O Hf Hf Hf O Hf O Hf O Hf O O O O O O Hf Hf Hf O Hf O O O Hf Hf Hf O O O O Hf Hf O La O O O Sn O O O O O O La O La O O La Sn O La La", "tags": "111001101011111101001001001001000101011101111011100000110100111010100101112111121122211222112212121121212222222112221212121211122212112121121112111111111111111111111", "positions_angstrom": [[10.314, 4.476, 9.167], [7.17, 3.7, 13.054], [8.842, 6.844, 17.99], [1.158, 9.436, 7.498], [10.282, 9.322, 8.305], [3.021, 8.05, 17.272], [9.068, 10.011, 13.934], [3.871, 9.848, 6.813], [7.018, 3.798, 11.481], [7.702, 5.45, 6.764], [4.49, 0.027, 9.522], [4.282, 6.924, 11.092], [1.291, 4.14, 11.348], [10.009, 10.025, 11.247], [2.494, 8.392, 12.804], [1.989, 3.204, 17.09], [6.388, 6.367, 6.565], [9.963, 8.544, 11.995], [8.786, 3.986, 9.157], [4.925, 8.612, 6.643], [0.644, 6.527, 10.589], [4.45, 1.598, 9.134], [5.206, 7.167, 7.326], [1.707, 9.06, 17.379], [5.641, 7.363, 8.891], [8.546, 9.056, 5.725], [4.779, 10.104, 12.424], [4.771, 2.083, 7.621], [7.656, 3.997, 6.03], [1.06, 5.03, 10.034], [1.164, 9.407, 5.887], [3.706, 4.853, 8.221], [9.131, 0.048, 6.128], [4.82, 4.87, 9.349], [3.899, 6.18, 7.285], [8.482, 3.718, 10.709], [9.299, 10.493, 7.757], [3.37, 1.816, 14.255], [6.369, 10.463, 12.183], [0.594, 6.601, 13.314], [9.624, 7.906, 7.844], [10.268, 6.848, 11.932], [4.318, 3.022, 14.995], [9.318, 6.396, 16.456], [6.165, 10.39, 9.627], [0.422, 7.996, 5.479], [3.98, 10.168, 11.001], [6.394, 5.283, 11.059], [5.346, 6.184, 10.128], [3.931, 3.467, 7.389], [6.352, 2.299, 7.489], [4.395, 0.877, 6.578], [0.125, 0.099, 5.421], [2.744, 9.601, 5.628], [9.348, 7.637, 15.432], [0.408, 9.979, 17.758], [9.46, 7.758, 6.208], [2.975, 0.98, 15.621], [7.792, 2.586, 6.835], [8.871, 6.288, 5.988], [2.219, 2.608, 13.504], [6.546, 2.275, 10.907], [4.259, 8.766, 16.562], [8.246, 1.367, 5.846], [6.957, 0.688, 10.839], [8.867, 2.793, 8.046], [0.737, 0.824, 18.672], [2.251, 5.004, 8.92], [7.91, 5.144, 8.37], [3.761, 7.423, 12.607], [3.472, 9.816, 8.401], [0.105, 9.594, 9.825], [9.443, 4.112, 20.422], [5.998, 0.391, 19.366], [1.496, 9.506, 24.576], [0.278, 5.622, 16.641], [3.764, 6.126, 13.552], [10.476, 3.666, 14.46], [8.668, 6.047, 20.762], [6.739, 6.008, 24.579], [3.728, 9.477, 20.779], [6.476, 6.742, 14.609], [1.811, 7.756, 22.759], [9.554, 9.511, 24.526], [9.55, 6.015, 24.534], [5.636, 2.825, 17.569], [7.936, 4.152, 18.919], [5.591, 0.758, 24.148], [4.341, 4.265, 22.566], [8.183, 6.012, 23.057], [5.645, 5.68, 20.156], [7.504, 9.618, 19.056], [4.341, 0.758, 22.561], [7.067, 4.26, 22.763], [10.101, 7.96, 20.485], [7.066, 0.76, 22.763], [3.256, 6.054, 21.027], [4.297, 6.018, 24.524], [0.809, 6.72, 19.605], [6.065, 6.372, 17.278], [5.595, 4.26, 24.151], [4.336, 0.857, 20.399], [7.065, 7.76, 22.766], [4.295, 4.311, 20.528], [1.814, 0.758, 22.759], [9.593, 0.76, 22.573], [9.553, 2.51, 24.528], [6.74, 9.51, 24.579], [1.812, 4.262, 22.753], [2.929, 9.508, 23.043], [4.298, 9.511, 24.516], [9.933, 0.615, 20.456], [1.747, 2.604, 19.206], [0.348, 0.758, 24.154], [9.592, 4.262, 22.574], [5.591, 7.759, 24.152], [8.468, 0.988, 18.864], [0.349, 4.259, 24.155], [3.385, 1.355, 18.673], [0.346, 7.757, 24.157], [0.617, 9.56, 20.963], [1.495, 6.005, 24.577], [8.455, 9.494, 20.897], [1.496, 2.512, 24.57], [7.38, 9.212, 17.156], [3.026, 2.481, 20.917], [6.942, 2.355, 19.076], [2.932, 6.01, 23.046], [8.181, 9.51, 23.055], [4.298, 2.51, 24.515], [7.19, 6.131, 18.865], [6.74, 2.509, 24.575], [9.815, 9.231, 18.766], [0.333, 2.428, 20.676], [8.183, 2.509, 23.054], [1.636, 5.662, 18.193], [2.93, 2.511, 23.041], [0.288, 4.12, 18.866], [8.28, 2.521, 20.912], [9.594, 7.757, 22.573], [6.367, 8.016, 19.601], [4.469, 7.587, 20.406], [8.23, 10.474, 15.618], [4.34, 7.758, 22.563], [7.596, 8.14, 13.133], [8.554, 0.3, 10.93], [8.025, 1.908, 15.823], [3.342, 7.451, 18.757], [3.815, 2.278, 16.9], [8.762, 6.362, 12.054], [6.604, 9.51, 14.851], [10.21, 10.432, 16.384], [4.979, 8.554, 12.907], [2.984, 4.34, 19.032], [8.401, 5.079, 16.09], [10.488, 2.692, 12.47], [0.456, 0.433, 12.135], [9.864, 3.165, 16.474], [5.543, 2.663, 20.461], [4.172, 0.732, 13.363], [6.432, 4.45, 15.068], [6.034, 8.018, 16.076], [2.534, 6.67, 16.557], [0.713, 8.992, 14.17], [1.947, 5.027, 14.399]]}, "structure_after_r2SCAN": {"cell_angstrom": [10.5, 10.5, 30.0], "elements": "O O O O Si Si O Si Si Si Si O O Si O O O O Si O O O Si O O O Si Si O Si Si Si Si O O O O Si O O O Si O Si O O O O Si O O O O O O Si Si O Si O O O O O Si O O O O Si O O Hf O O O O O O O O O O O O O O Hf O Hf O Hf O O Hf O O O O O Hf Hf O Hf O O O O O Hf O Hf Hf Hf O Hf O Hf O Hf O O O O O O Hf Hf Hf O Hf O O O Hf Hf Hf O O O O Hf Hf O La O O O Sn O O O O O O La O La O O La Sn O La La", "tags": "111001101011111101001001001001000101011101111011100000110100111010100101112111121122211222112212121121212222222112221212121211122212112121121112111111111111111111111", "positions_angstrom": [[10.341, 4.369, 9.303], [7.007, 3.71, 13.035], [8.595, 6.694, 17.935], [1.158, 9.436, 7.498], [10.282, 9.322, 8.305], [2.785, 8.037, 17.278], [8.905, 9.818, 13.938], [3.871, 9.848, 6.813], [6.921, 3.814, 11.462], [7.702, 5.45, 6.764], [4.486, 0.029, 9.517], [4.15, 6.922, 10.996], [1.353, 4.307, 11.464], [9.879, 9.981, 11.226], [2.417, 8.504, 12.685], [1.73, 3.01, 17.088], [6.388, 6.367, 6.565], [9.747, 8.482, 11.891], [8.786, 3.986, 9.157], [4.925, 8.612, 6.643], [0.616, 6.583, 10.521], [4.45, 1.598, 9.134], [5.206, 7.167, 7.326], [1.475, 9.061, 17.381], [5.641, 7.363, 8.891], [8.546, 9.056, 5.725], [4.798, 10.071, 12.42], [4.771, 2.083, 7.621], [7.656, 3.997, 6.03], [1.091, 5.076, 10.065], [1.164, 9.407, 5.887], [3.706, 4.853, 8.221], [9.131, 0.048, 6.128], [4.828, 4.865, 9.34], [3.899, 6.18, 7.285], [8.379, 3.706, 10.684], [9.299, 10.493, 7.757], [3.224, 1.7, 14.177], [6.376, 10.442, 12.18], [0.546, 6.72, 13.268], [9.624, 7.906, 7.844], [10.22, 6.84, 11.866], [4.033, 2.943, 15.003], [9.051, 6.21, 16.415], [6.156, 10.383, 9.614], [0.422, 7.996, 5.479], [3.983, 10.208, 11.006], [6.34, 5.346, 11.082], [5.297, 6.204, 10.113], [3.931, 3.467, 7.389], [6.352, 2.299, 7.489], [4.395, 0.877, 6.578], [0.125, 0.099, 5.421], [2.744, 9.601, 5.628], [8.974, 7.397, 15.334], [0.146, 9.932, 17.768], [9.46, 7.758, 6.208], [2.736, 0.842, 15.507], [7.792, 2.586, 6.835], [8.871, 6.288, 5.988], [2.123, 2.434, 13.31], [6.456, 2.278, 10.91], [4.031, 8.714, 16.538], [8.246, 1.367, 5.846], [6.908, 0.7, 10.837], [8.867, 2.793, 8.046], [0.454, 0.779, 18.686], [2.251, 5.004, 8.92], [7.91, 5.144, 8.37], [3.636, 7.474, 12.492], [3.472, 9.816, 8.401], [0.076, 9.618, 9.83], [9.18, 4.073, 20.401], [5.752, 0.342, 19.414], [1.27, 9.48, 24.586], [0.051, 5.509, 16.569], [3.54, 6.181, 13.438], [10.362, 3.519, 14.284], [8.429, 6.017, 20.782], [6.513, 5.982, 24.589], [3.48, 9.451, 20.828], [6.188, 6.518, 14.681], [1.585, 7.73, 22.769], [9.328, 9.485, 24.536], [9.324, 5.989, 24.543], [5.377, 2.64, 17.494], [7.628, 4.104, 18.981], [5.365, 0.732, 24.157], [4.115, 4.24, 22.576], [7.957, 5.986, 23.067], [5.371, 5.643, 20.169], [7.262, 9.577, 19.048], [4.115, 0.732, 22.571], [6.841, 4.234, 22.773], [9.885, 7.957, 20.505], [6.84, 0.734, 22.773], [2.992, 6.033, 21.031], [4.071, 5.992, 24.534], [0.556, 6.704, 19.574], [5.803, 6.327, 17.357], [5.369, 4.234, 24.16], [4.085, 0.818, 20.401], [6.839, 7.734, 22.775], [4.006, 4.296, 20.522], [1.588, 0.732, 22.769], [9.367, 0.734, 22.583], [9.327, 2.484, 24.538], [6.514, 9.484, 24.589], [1.586, 4.236, 22.763], [2.703, 9.482, 23.053], [4.072, 9.485, 24.526], [9.654, 0.624, 20.465], [1.49, 2.56, 19.197], [0.122, 0.732, 24.164], [9.366, 4.236, 22.584], [5.365, 7.733, 24.161], [8.207, 0.956, 18.866], [0.123, 4.233, 24.164], [3.121, 1.26, 18.672], [0.12, 7.731, 24.167], [0.368, 9.567, 20.957], [1.269, 5.979, 24.587], [8.222, 9.47, 20.905], [1.27, 2.486, 24.58], [7.12, 9.149, 17.159], [2.771, 2.453, 20.915], [6.663, 2.303, 19.052], [2.706, 5.984, 23.056], [7.955, 9.484, 23.065], [4.072, 2.485, 24.525], [6.947, 6.105, 18.91], [6.514, 2.484, 24.584], [9.553, 9.153, 18.753], [0.088, 2.419, 20.683], [7.957, 2.484, 23.063], [1.34, 5.63, 18.159], [2.704, 2.485, 23.051], [0.018, 4.069, 18.837], [8.055, 2.456, 20.932], [9.368, 7.731, 22.583], [6.147, 7.987, 19.653], [4.231, 7.559, 20.414], [7.988, 10.361, 15.546], [4.114, 7.732, 22.573], [7.544, 7.779, 13.256], [8.528, 0.392, 10.895], [7.794, 1.819, 15.679], [3.129, 7.491, 18.772], [3.532, 2.103, 16.863], [8.795, 6.167, 12.022], [6.397, 9.342, 14.817], [9.939, 10.397, 16.402], [4.926, 8.493, 12.824], [2.704, 4.314, 19.003], [8.195, 4.838, 16.108], [10.456, 2.639, 12.256], [0.322, 0.311, 12.208], [9.737, 2.993, 16.32], [5.267, 2.654, 20.415], [4.212, 0.688, 13.401], [6.251, 4.177, 15.106], [5.792, 7.895, 16.07], [2.275, 6.659, 16.581], [0.638, 9.034, 14.066], [1.824, 4.962, 14.173]]}, "run_times": ["melt and quench of 2 cells with the learned potential PET-MAD, 64 runs (165 atoms): 2,073 to 5,273 s each on 4 vCPUs (AMD EPYC, Intel Xeon).", "r²SCAN relaxation, 128 runs (165 atoms): 131 to 2,076 s each on 16 vCPUs (AMD EPYC, Intel Xeon).", "HSE06 single point, 4 runs (165 atoms): 405 to 463 s each on 16 vCPUs (AMD EPYC)."]}